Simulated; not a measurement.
{"formula": "TaNb4W3", "space_group": "Pmna", "property": "electric field gradients and quadrupole couplings", "method": {"name": "r²SCAN", "program": "dft", "known_error": "In our tests on 74 crystals, 83 quadrupole couplings of various elements lay typically 10% from the measured ones, and within 25% four times in five, though small ones can be far off."}, "notes": ["The gradients are for atoms at rest. Vzz is the tensor's principal value of largest size. A coupling is the size of eQVzz/h, for the isotope's tabulated quadrupole moment Q (Stone, IAEA, INDC(NDS)-0833, 2021). A site's number counts its element's sites in the structure's order.", "Spin–orbit coupling is left out, which can move the gradients at and beside Ta and W. In our tests it moved some heavy elements' by next to nothing, and Bi's in Bi₂Se₃ by over half.", "We haven't compared a gradient at W1 and W2 with measurement, so the known error doesn't cover it."], "caution": "Some of these results are doubtful; see the notes after them.", "structure": {"cell": {"a": 6.462, "b": 6.49, "c": 6.503}, "sites": [["Ta", "2a", 0, 0, 0], ["Nb", "2b", 0.5, 0, 0], ["Nb", "2c", 0.5, 0.5, 0], ["Nb", "4g", 0.25, 0.2547, 0.25], ["W", "2d", 0, 0.5, 0], ["W", "4g", 0.25, 0.7468, 0.25]], "relaxed_in": "r²SCAN", "starting_structure": "a calculated one from the Alexandria database"}, "values": {"sites": {"Ta": {"Vzz_1e21_V_per_m2": 11.5, "asymmetry": 0.81, "isotope": "181Ta", "quadrupole_coupling_size_MHz": 880, "highest_NQR_line_MHz": 175}, "Nb1": {"Vzz_1e21_V_per_m2": 4.46, "asymmetry": 0.74, "Vzz_axis": "at 87° to its shortest bond (to W)", "isotope": "93Nb", "quadrupole_coupling_size_MHz": 34.5, "highest_NQR_line_MHz": 5.49}, "Nb2": {"Vzz_1e21_V_per_m2": 4.72, "asymmetry": 0.95, "Vzz_axis": "at 35° to its shortest bond (to Nb)", "isotope": "93Nb", "quadrupole_coupling_size_MHz": 36.5, "highest_NQR_line_MHz": 5.62}, "Nb3": {"Vzz_1e21_V_per_m2": 2.79, "asymmetry": 0.99, "isotope": "93Nb", "quadrupole_coupling_size_MHz": 21.6, "highest_NQR_line_MHz": 3.29}, "W1": {"Vzz_1e21_V_per_m2": -8.46, "asymmetry": 1.0}, "W2": {"Vzz_1e21_V_per_m2": 6.46, "asymmetry": 0.8}}}, "ground_state": {"method": "r²SCAN", "program": "dft", "energy_above_hull_meV_per_atom": 28, "magnetic_order": "none"}, "notes_on_the_results": {"notes": ["At Nb2, a coarser mesh of k-points changes the gradient by 6%.", "At Nb3, a coarser mesh of k-points changes the gradient by 7%.", "By Löwdin's projections, Nb1's d orbitals hold 4.36 electrons, and dxy + dx²−y² − (dxz + dyz)/2 − dz² is −0.01, with z along the axis of Vzz; Nb2's d orbitals hold 4.39 electrons, and dxy + dx²−y² − (dxz + dyz)/2 − dz² is −0.03, with z along the axis of Vzz; Nb3's d orbitals hold 4.40 electrons, and dxy + dx²−y² − (dxz + dyz)/2 − dz² is +0.01, with z along the axis of Vzz. These counts move charge from anions to cations, so they compare only between sites with like neighbours, and to about 0.03 electron. A positive imbalance makes Vzz more positive, but uneven p orbitals, which aren't counted, often outweigh it.", "At Ta, W1 and W2, a coarser mesh of k-points may change the gradient by up to a quarter, or by 0.04 × 10²¹ V/m² where it is small.", "Where the asymmetry is near 1, Vzz's sign and axis say little."]}, "run_times": {"this_property": ["r²SCAN single point with electric field gradients, 2 runs (16 atoms): 15 s (320 k-points) and 36 s (686 k-points) on 16 vCPUs (Intel Xeon).", "r²SCAN single point (16 atoms, 320 k-points): 34 s on 16 vCPUs (Intel Xeon).", "Together these used 23 vCPU-minutes."]}}